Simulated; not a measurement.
{"formula": "MgOsF6", "space_group": "R-3", "property": "electric field gradients and quadrupole couplings", "method": {"name": "r²SCAN", "program": "dft", "known_error": "These runs use the DFT code's usual PAW data, as the ground state did."}, "notes": ["The gradients are for atoms at rest. Vzz is the tensor's principal value of largest size. A coupling is the size of eQVzz/h, for the isotope's tabulated quadrupole moment Q (Stone, IAEA, INDC(NDS)-0833, 2021).", "Spin–orbit coupling is left out, which can move the gradients at and beside Os. In our tests it moved some heavy elements' by next to nothing, and Bi's in Bi₂Se₃ by over half.", "We haven't compared a gradient at Os with measurement, so the known error doesn't cover it.", "The gradient at Os depends on how its open d shell is filled, which spin–orbit coupling, left out here, can change. In our tests on four salts of Fe with nearly degenerate d orbitals, the splittings were mostly 1.6 to 3 times too large.", "The remaining notes are on the crystal's structure and ground state.", "The magnetic orders were compared without spin–orbit coupling, which is strong on Os, and can change which is lowest.", "r²SCAN can choose the wrong magnetic order, or give one to a crystal that really has none."], "caution": "The crystal's structure or ground state is in some doubt; see the notes after the results.", "structure": {"cell": {"a": 5.058, "c": 13.794}, "sites": [["Mg", "3a", 0, 0, 0], ["Os", "3b", 0, 0, 0.5], ["F", "18f", 0.0051, 0.3766, 0.2499]], "relaxed_in": "r²SCAN", "starting_structure": "a calculated one, made by putting other elements into a structure from the Materials Project or the Crystallography Open Database and relaxing it with the learned potential PET-OMat"}, "values": {"sites": {"Mg": {"Vzz_1e21_V_per_m2": -0.6, "asymmetry": 0.3, "isotope": "25Mg", "quadrupole_coupling_size_MHz": 2.9, "highest_NQR_line_MHz": 0.854}, "Os": {"Vzz_1e21_V_per_m2": 45.4, "asymmetry": 0.14, "Vzz_axis": "at 43° to its shortest bond (to F)", "isotope": "189Os", "quadrupole_coupling_size_MHz": 944, "highest_NQR_line_MHz": 473}, "F": {"Vzz_1e21_V_per_m2": 15.1, "asymmetry": 0.22}}}, "ground_state": {"method": "r²SCAN", "program": "dft", "energy_above_hull_meV_per_atom": 0, "magnetic_order": "ferromagnetic", "kind_of_order_is_decided_in_this_method": false}, "notes_on_the_results": {"notes": ["By Löwdin's projections in the DFT code, Os's d orbitals hold 5.65 electrons, and dxy + dx²−y² − (dxz + dyz)/2 − dz² is +0.74, with z along the axis of Vzz. These counts move charge from anions to cations, so they compare only between sites with like neighbours, and to about 0.03 electron. A positive imbalance makes Vzz more positive, but uneven p orbitals, which aren't counted, often outweigh it.", "The gradients are those of the magnetic state, whose order, uneven filling of the orbitals or slight distortion can give a site a gradient or an asymmetry that the structure's symmetry forbids. Where it makes a site's atoms differ, the largest is given. Vzz runs from +14.5 to +15.1 at F. An NQR line leaves out the hyperfine field of that order, which would split it.", "The remaining notes are on the crystal's structure and ground state.", "The magnetic order is undecided, since the lowest states are too close to rank with confidence.", "A distortion to a lower symmetry strains the crystal by up to 1.2% and shifts atoms by up to 0.03 Å, which is averaged out in the structure that is given.", "Without a U, the gap in r²SCAN of a compound with moments on an open d shell can be several times too narrow.", "By the formula's charges, its Os has four 5d electrons, and in an octahedron spin–orbit coupling usually leaves such an ion with no moment (J = 0). So the real crystal may well have no moments on Os, and no order of them. In our tests K₂OsBr₆ and Ba₂YIrO₆ kept their moments even with the coupling, though both are really non-magnetic (Warzanowski et al., doi:10.1103/PhysRevB.108.125120, 2023; and Hammerath et al., arXiv:1707.06027, 2017)."]}, "run_times": {"this_property": ["r²SCAN single point with electric field gradients (8 atoms, 448 k-points, spin-polarised): 78 s on 4 vCPUs (Intel Xeon).", "r²SCAN single point (8 atoms, 448 k-points, spin-polarised): 39 s on 16 vCPUs (Intel Xeon).", "Together these used 16 vCPU-minutes."]}}